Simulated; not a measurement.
{"formula": "RuAl2", "space_group": "Fddd", "property": "refractive index and optical absorption", "method": {"name": "r²SCAN by independent particles, moved to HSE06's gap, without excitons, local fields, phonons or spin–orbit coupling", "program": "dft", "known_error": "In our tests on 54 crystals with direct gaps over 1.2 eV, it missed the refractive index measured below the gap by 3% on average, while Abbe numbers were about a quarter too high, and absorption near the edge was often only half the measured."}, "notes": ["The onsets share the error of HSE06's gap. In our tests on 13 compounds of Ru, Rh or Os without moments, to which it gave under 2.3 eV, HSE06's gap was always wider than the measured one, by 0.35 eV on average.", "Coordinates of k are in the reciprocal axes of the conventional cell.", "The remaining notes are on the crystal's structure and ground state.", "In an intermetallic compound, boride, carbide or silicide of a transition metal, the gap in r²SCAN can be too wide as well as too narrow."], "caution": "Some of these results are doubtful; see the notes after them.", "structure": {"origin_choice": 2, "cell": {"a": 4.706, "b": 7.979, "c": 8.783}, "sites": [["Ru", "8a", 0.125, 0.125, 0.125], ["Al", "16f", 0.125, 0.454, 0.125]], "relaxed_in": "r²SCAN", "starting_structure": "a calculated one from the Materials Project"}, "values": {"refractive_index_at_long_wavelengths": 4.21, "electronic_permittivity": 17.7, "refractive_index_at_589_nm": 5.72, "refractive_index_at_589_nm_by_polarisation": {"along a": 6.17, "along b": 4.87, "along c": 6.07}, "birefringence_at_long_wavelengths": 0.4, "birefringence_at_589_nm": 1.306, "abbe_number": null, "onset_of_direct_absorption_at_1_per_μm_eV": 1.74, "onset_above_band_gap_eV": 1.15, "onset_of_direct_absorption_at_10_per_μm_eV": 1.83, "direct_absorption_at_589_nm_per_μm": 54, "efficiency_of_an_ideal_solar_cell_0.5_μm_thick_by_direct_absorption_percent": 5.8}, "ground_state": {"method": "r²SCAN", "program": "dft", "energy_above_hull_meV_per_atom": 0, "magnetic_order": "none"}, "notes_on_the_results": {"notes": ["Every transition is moved up by 0.39 eV, which makes the least direct gap 1.71 eV, as in HSE06. The band gap in HSE06 is 0.59 eV, and without phonons nothing is absorbed between the two.", "The transition across r²SCAN's least direct gap, at a point near k = (0.17, 0.67, 1), is weak: its Kane energy 2|p|²/m is 0.21 eV, as a mean over polarisations (0.00 along a, 0.00 along b and 0.62 along c). The first transition at that point whose mean Kane energy is 1 eV or more lies 0.70 eV higher.", "The polarisations' onsets lie close together: their spread, from where one reaches 1 per μm to where all do, is 0.05 eV.", "Up to 9 eV, the mean ε₂, smoothed, has peaks of 25 at 2.2 eV, 18 at 3.8 eV and 19 at 5.6 eV.", "Light of 589 nm lies above the direct gap, so the index there is the real part of a complex one, which we haven't tested and which can change fast with the wavelength. The mean index doesn't rise from 656 nm to 486, where it is 5.99 and 4.16, so it has no Abbe number.", "Sunlight (AM1.5G) offers 62.8 mA/cm² above the band gap of 0.59 eV, of which a film 500 nm thick on a mirror, with no reflection at its front, absorbs 21.6. With only the radiative loss of a perfect absorber with that gap, a film's efficiency would be 5.8%. That counts only direct absorption. With so indirect a gap a real film also absorbs with a phonon's help, as silicon does, and could be far more efficient."]}, "run_times": {"this_property": ["HSE06 single point with band energies (6 atoms, 180 k-points, bands at 7 k-points): 33 s on 16 vCPUs (Intel Xeon).", "r²SCAN single point with independent-particle optics, 2 runs (6 atoms, 384 k-points): 5 s (1 k-point for the optics, 19 empty bands) and 87 s (29 empty bands) on 4 vCPUs (AMD EPYC).", "Together these used 15 vCPU-minutes."]}}